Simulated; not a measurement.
{"material": "amorphous Ca₀.₆Si₀.₄O₁.₄ on monolayer WSe₂", "family": "amorphous insulators on monolayer channels", "design": {"channel": "WSe2", "host": "Ca", "guest": "Si", "share": 0.4, "nitrogen": 0}, "what": "one periodic stack of amorphous Ca₀.₆Si₀.₄O₁.₄ and monolayer WSe₂, with two interfaces", "formula": "Ca33W12H8O81Se24Si22", "method": "A stack is periodic, with one perfect trigonal prismatic sheet of 12 formula units between the two faces of a film of the insulator. The film was melted and quenched alone by the learned potential PET-MAD, with every mass set to 25 u, and four hydrogens on each face, which extra anions balance (two H₂O in an oxide). Restraints kept it within 21 Å, the anions apart, and each hydrogen on an anion near its face. That potential, with D3's dispersion, laid the sheet on the film and set the stack's height. Then r²SCAN+rVV10 relaxed its atoms for up to about eight steps at Γ, and r²SCAN at one other k-point lined up the sheet and the film's middle by the potentials at their atoms. The insulator's edges are medians over 6 cells of the glass alone, which PET-MAD quenched and r²SCAN relaxed. They are from PBE0 with 1/ε∞ of exact exchange, in one snapshot of PET-MAD's zero-point and 300 K vibrations. The sheet is cut from the 2H crystal, as r²SCAN+rVV10 relaxes that. Its edges are the free sheet's in HSE06, each moved as spin–orbit coupling moves r²SCAN's. The code is our DFT code, but for the crystal, the spin–orbit shifts and the glass's ε∞, which are VASP's.", "check_against_measurements": {"summary": "This method failed its check, against 20 barriers for holes by photoemission on MoS₂ and WS₂ of one or more layers. A change of insulator was 1.31 eV off (root mean square), where 0.5 was allowed and predicting no change gives 1.28. The values were 1.0 eV off, and the worst, one each of TiO₂ and ZnO, 2.5 eV. Three changes of channel on silica were 0.95 eV off, against 0.57. Six conduction edges by internal photoemission were from 0.4 eV too low to 1.4 eV too high. These figures are from before hydrogen was tethered to the anions in the melt. The channel's gap, which the barrier for electrons subtracts, is unchecked, as are the density, the permittivity and the bonds.", "properties": {}}, "caveats": ["The barriers rest on the dipoles of the film's faces, which the potential and the assumed amount of hydrogen set, and the standard errors leave that out. The potential feels no long-range field, and nothing keeps a film unpolarised. So a stack's barriers are for the film's middle, between faces whose own can differ by 2 eV. An insulator that is grown on a sheet may meet it quite differently, and its screening of the sheet's gap isn't included.", "A stack has a gap if r²SCAN gives it over 0.3 eV at its one k-point. The others are averaged in, and the mean is unsound if they are the majority.", "By our own rule, a cell is partly crystallised if its cations' strongest Bragg peak is over half a perfect crystal's. Glassy ones have 0.15 to 0.4 of it, and some lie between.", "The hybrid's gaps of these glasses can miss those of real films by about 2 eV either way. Silica's is 9.9 eV against a measured 8.9 (Afanas'ev and Stesmans, 2000).", "The quick quench leaves defects in some films, such as molecules of water, or silicon with under four anions."], "this_stack": {"electron_barrier_ev": 2.883, "hole_barrier_ev": 2.13, "r2scan_gap_at_one_k_point_ev": 1.991}, "mean_of_all_stacks": {"electron_barrier_ev": 2.675, "hole_barrier_ev": 2.337, "percent_with_a_gap": 100.0}, "partly_crystallised": false, "strongest_bragg_peak_of_the_cations": 0.293, "closest_pair_across_without_hydrogen": {"atoms": "Se–O", "angstrom": 2.92}, "hydrogens_on_no_anion": 0, "quench_ps": 14.7, "structure_from_learned_potential": {"lattice_angstrom": [[11.424, 0.0, 0.0], [-5.712, 9.894, 0.0], [0.0, 0.0, 26.196]], "sites_fractional": [["W", 0.1842, 0.6781, 0.057], ["Se", 0.8517, 0.3427, 0.9941], ["Se", 0.8517, 0.3463, 0.1211], ["W", 0.3496, 0.0108, 0.0573], ["Se", 0.0192, 0.6786, 0.9927], ["Se", 0.0181, 0.6797, 0.12], ["W", 0.1833, 0.1787, 0.0564], ["Se", 0.851, 0.8463, 0.9923], ["Se", 0.8506, 0.8444, 0.1197], ["W", 0.351, 0.5125, 0.0571], ["Se", 0.0171, 0.1793, 0.9932], ["Se", 0.0179, 0.1773, 0.1208], ["W", 0.5174, 0.8436, 0.0571], ["Se", 0.1839, 0.5112, 0.9937], ["Se", 0.1852, 0.5128, 0.1211], ["W", 0.5172, 0.3455, 0.0562], ["Se", 0.1852, 0.0123, 0.9933], ["Se", 0.182, 0.0117, 0.1193], ["W", 0.6837, 0.68, 0.0556], ["Se", 0.3509, 0.346, 0.9929], ["Se", 0.3507, 0.3448, 0.1198], ["W", 0.8519, 0.0121, 0.0568], ["Se", 0.5158, 0.6778, 0.9931], ["Se", 0.5184, 0.678, 0.1205], ["W", 0.6858, 0.1788, 0.0576], ["Se", 0.3516, 0.845, 0.9934], ["Se", 0.3508, 0.8445, 0.1205], ["W", 0.8543, 0.5121, 0.056], ["Se", 0.5178, 0.1773, 0.9941], ["Se", 0.5169, 0.179, 0.1201], ["W", 0.017, 0.845, 0.0561], ["Se", 0.6854, 0.5113, 0.9927], ["Se", 0.688, 0.5149, 0.117], ["W", 0.0183, 0.345, 0.0578], ["Se", 0.6839, 0.0119, 0.9938], ["Se", 0.6848, 0.0108, 0.1205], ["O", 0.4084, 0.8553, 0.5777], ["Ca", 0.359, 0.8617, 0.2654], ["O", 0.1636, 0.0343, 0.7898], ["O", 0.8658, 0.4872, 0.8924], ["O", 0.2432, 0.5873, 0.7059], ["Si", 0.1754, 0.426, 0.7122], ["O", 0.5188, 0.6474, 0.4767], ["O", 0.6444, 0.1548, 0.5905], ["Si", 0.6293, 0.5384, 0.8198], ["O", 0.6186, 0.3392, 0.6405], ["Ca", 0.5354, 0.9943, 0.8613], ["O", 0.2717, 0.6269, 0.2696], ["O", 0.5539, 0.8196, 0.8907], ["Si", 0.7168, 0.3158, 0.6024], ["O", 0.5983, 0.4655, 0.4983], ["Ca", 0.5901, 0.3356, 0.7296], ["Ca", 0.823, 0.7982, 0.2872], ["Si", 0.1454, 0.078, 0.8459], ["O", 0.6371, 0.6225, 0.6615], ["O", 0.7253, 0.2197, 0.7114], ["O", 0.2776, 0.5883, 0.3772], ["O", 0.8508, 0.3709, 0.8152], ["O", 0.8033, 0.9909, 0.3051], ["O", 0.5572, 0.4199, 0.2208], ["Si", 0.5504, 0.535, 0.4518], ["O", 0.3606, 0.542, 0.5877], ["O", 0.7339, 0.8283, 0.5949], ["O", 0.4864, 0.7218, 0.7969], ["O", 0.8004, 0.4344, 0.4522], ["O", 0.332, 0.2172, 0.5905], ["Si", 0.3089, 0.9607, 0.4139], ["Si", 0.8329, 0.0165, 0.7124], ["Ca", 0.1985, 0.3892, 0.4195], ["Si", 0.766, 0.7621, 0.6425], ["O", 0.0748, 0.4498, 0.8615], ["Ca", 0.174, 0.4388, 0.5469], ["O", 0.9844, 0.6133, 0.3545], ["O", 0.2215, 0.3452, 0.6753], ["Si", 0.8653, 0.2673, 0.6784], ["O", 0.2699, 0.9692, 0.2205], ["Ca", 0.4482, 0.6401, 0.3237], ["O", 0.5569, 0.5847, 0.8635], ["O", 0.681, 0.1023, 0.3554], ["Ca", 0.4264, 0.1917, 0.2362], ["O", 0.9561, 0.9948, 0.4859], ["O", 0.1091, 0.195, 0.8513], ["O", 0.2178, 0.9995, 0.5386], ["Si", 0.1882, 0.0786, 0.5825], ["Ca", 0.1765, 0.1433, 0.7095], ["Ca", 0.032, 0.5632, 0.4378], ["Si", 0.0553, 0.7758, 0.3525], ["O", 0.1637, 0.8222, 0.4007], ["O", 0.4812, 0.9742, 0.696], ["Ca", 0.7433, 0.4879, 0.37], ["Ca", 0.2587, 0.6465, 0.7921], ["O", 0.018, 0.9463, 0.2478], ["Ca", 0.9876, 0.794, 0.7882], ["O", 0.7604, 0.6637, 0.795], ["Si", 0.6851, 0.3847, 0.4957], ["O", 0.9982, 0.3778, 0.4022], ["O", 0.6422, 0.4095, 0.8402], ["O", 0.6671, 0.2118, 0.8876], ["Ca", 0.7815, 0.0446, 0.5744], ["O", 0.5726, 0.2275, 0.4883], ["Ca", 0.0531, 0.0376, 0.4089], ["Ca", 0.0461, 0.1438, 0.2916], ["O", 0.1955, 0.3998, 0.7722], ["O", 0.32, 0.8628, 0.8259], ["Si", 0.6077, 0.065, 0.7334], ["Ca", 0.4418, 0.1143, 0.6353], ["Ca", 0.0878, 0.486, 0.3268], ["O", 0.6029, 0.6711, 0.2564], ["O", 0.4109, 0.9897, 0.3637], ["O", 0.5368, 0.1032, 0.2784], ["Si", 0.486, 0.6862, 0.8574], ["Ca", 0.7239, 0.0911, 0.2519], ["O", 0.7914, 0.8661, 0.6935], ["O", 0.5951, 0.8359, 0.3722], ["O", 0.8639, 0.3519, 0.6299], ["Si", 0.0296, 0.1382, 0.514], ["O", 0.3618, 0.9125, 0.4617], ["O", 0.9649, 0.0872, 0.746], ["Ca", 0.3241, 0.7627, 0.6513], ["O", 0.8348, 0.0329, 0.4041], ["O", 0.1475, 0.8402, 0.3002], ["Ca", 0.4304, 0.4263, 0.63], ["Si", 0.0722, 0.8293, 0.6543], ["O", 0.2475, 0.1165, 0.2889], ["Si", 0.7371, 0.3502, 0.8626], ["Ca", 0.5226, 0.0257, 0.5215], ["Ca", 0.9858, 0.254, 0.8026], ["O", 0.571, 0.263, 0.358], ["O", 0.4156, 0.405, 0.4292], ["Ca", 0.5188, 0.7353, 0.556], ["O", 0.7408, 0.5671, 0.2916], ["O", 0.9621, 0.8431, 0.3588], ["Ca", 0.3237, 0.3857, 0.8342], ["O", 0.9098, 0.7628, 0.6425], ["O", 0.8497, 0.1181, 0.6635], ["Si", 0.1636, 0.9667, 0.2621], ["O", 0.0499, 0.644, 0.8167], ["O", 0.3264, 0.5724, 0.8677], ["O", 0.1729, 0.2527, 0.4899], ["Ca", 0.3612, 0.2634, 0.359], ["Si", 0.725, 0.9809, 0.359], ["O", 0.5531, 0.8842, 0.2372], ["Ca", 0.7369, 0.8442, 0.4561], ["O", 0.5541, 0.101, 0.7838], ["Ca", 0.3667, 0.2291, 0.4919], ["O", 0.675, 0.6144, 0.4132], ["O", 0.1474, 0.2274, 0.363], ["O", 0.2989, 0.1423, 0.8727], ["Ca", 0.328, 0.9981, 0.7583], ["O", 0.5168, 0.4684, 0.7744], ["O", 0.9381, 0.2104, 0.5208], ["O", 0.1387, 0.7614, 0.6205], ["O", 0.2823, 0.0849, 0.4208], ["O", 0.4652, 0.444, 0.3071], ["O", 0.0642, 0.1108, 0.5734], ["O", 0.9612, 0.2808, 0.262], ["O", 0.7601, 0.4086, 0.5515], ["O", 0.1105, 0.8385, 0.7142], ["O", 0.1965, 0.6048, 0.4944], ["O", 0.0318, 0.9277, 0.8697], ["O", 0.3892, 0.1813, 0.7088], ["O", 0.7007, 0.9949, 0.7452], ["Si", 0.5504, 0.1212, 0.3406], ["Ca", 0.3898, 0.7298, 0.4393], ["O", 0.1474, 0.9957, 0.6381], ["O", 0.0013, 0.3527, 0.7116], ["Ca", 0.217, 0.7966, 0.5371], ["O", 0.6499, 0.9392, 0.5065], ["Si", 0.5936, 0.5286, 0.2704], ["Ca", 0.6076, 0.6911, 0.7397], ["Ca", 0.828, 0.2176, 0.4413], ["Si", 0.9745, 0.5073, 0.8466], ["H", 0.995, 0.3289, 0.2304], ["H", 0.2813, 0.5989, 0.2359], ["H", 0.6228, 0.4571, 0.1934], ["H", 0.5698, 0.8091, 0.2339], ["H", 0.1754, 0.505, 0.871], ["H", 0.3011, 0.1479, 0.9095], ["H", 0.9823, 0.9199, 0.9005], ["H", 0.241, 0.8292, 0.8471]]}, "structure_after_r2scan": {"lattice_angstrom": [[11.424, 0.0, 0.0], [-5.712, 9.894, 0.0], [0.0, 0.0, 26.196]], "sites_fractional": [["W", 0.186, 0.6875, 0.0561], ["Se", 0.8523, 0.35, 0.9926], ["Se", 0.8528, 0.3541, 0.1204], ["W", 0.3511, 0.019, 0.0566], ["Se", 0.0204, 0.6864, 0.9913], ["Se", 0.019, 0.6873, 0.1195], ["W", 0.1851, 0.1871, 0.0553], ["Se", 0.8516, 0.8541, 0.9912], ["Se", 0.8519, 0.8527, 0.1192], ["W", 0.3536, 0.5206, 0.0566], ["Se", 0.0186, 0.1876, 0.9918], ["Se", 0.0194, 0.1858, 0.12], ["W", 0.5187, 0.8517, 0.0563], ["Se", 0.1861, 0.5197, 0.9931], ["Se", 0.1861, 0.5207, 0.1202], ["W", 0.5184, 0.3531, 0.0558], ["Se", 0.1862, 0.0202, 0.9921], ["Se", 0.1826, 0.0195, 0.1188], ["W", 0.6848, 0.688, 0.055], ["Se", 0.353, 0.3547, 0.9918], ["Se", 0.3515, 0.352, 0.1198], ["W", 0.8532, 0.0204, 0.0558], ["Se", 0.517, 0.6857, 0.9919], ["Se", 0.5201, 0.6866, 0.1206], ["W", 0.686, 0.1867, 0.0567], ["Se", 0.3533, 0.8536, 0.9923], ["Se", 0.3524, 0.8529, 0.1202], ["W", 0.855, 0.5197, 0.0549], ["Se", 0.5185, 0.1857, 0.993], ["Se", 0.5179, 0.1865, 0.12], ["W", 0.0179, 0.8524, 0.0552], ["Se", 0.6861, 0.5195, 0.9916], ["Se", 0.6894, 0.5228, 0.1168], ["W", 0.0187, 0.3525, 0.0567], ["Se", 0.6848, 0.0199, 0.9926], ["Se", 0.6867, 0.0195, 0.12], ["O", 0.411, 0.8646, 0.5754], ["Ca", 0.3501, 0.8666, 0.2662], ["O", 0.1648, 0.0163, 0.7884], ["O", 0.8529, 0.4759, 0.892], ["O", 0.2376, 0.5796, 0.7103], ["Si", 0.1709, 0.419, 0.7183], ["O", 0.5134, 0.6473, 0.4793], ["O", 0.6493, 0.1521, 0.5896], ["Si", 0.6289, 0.5293, 0.8158], ["O", 0.6194, 0.3258, 0.6451], ["Ca", 0.5251, 0.9803, 0.8628], ["O", 0.2563, 0.6306, 0.2674], ["O", 0.5619, 0.8135, 0.8908], ["Si", 0.7186, 0.3106, 0.6053], ["O", 0.5985, 0.4702, 0.5022], ["Ca", 0.5818, 0.3143, 0.7317], ["Ca", 0.8193, 0.8024, 0.2869], ["Si", 0.1581, 0.0634, 0.8452], ["O", 0.6347, 0.6265, 0.6591], ["O", 0.723, 0.1962, 0.7128], ["O", 0.279, 0.5962, 0.3749], ["O", 0.8527, 0.3502, 0.8199], ["O", 0.8019, 0.9934, 0.305], ["O", 0.563, 0.4226, 0.2217], ["Si", 0.5531, 0.5402, 0.4549], ["O", 0.3483, 0.5665, 0.5977], ["O", 0.7376, 0.8339, 0.5944], ["O", 0.4863, 0.7101, 0.7982], ["O", 0.8043, 0.4448, 0.4561], ["O", 0.3306, 0.2219, 0.5968], ["Si", 0.3089, 0.967, 0.4115], ["Si", 0.8403, 0.0059, 0.7114], ["Ca", 0.2049, 0.4006, 0.4191], ["Si", 0.7705, 0.7598, 0.6394], ["O", 0.0688, 0.4372, 0.8734], ["Ca", 0.174, 0.453, 0.5463], ["O", 0.9807, 0.6177, 0.3548], ["O", 0.2259, 0.3393, 0.6847], ["Si", 0.8658, 0.255, 0.6807], ["O", 0.2639, 0.9733, 0.2192], ["Ca", 0.4425, 0.6515, 0.3169], ["O", 0.5596, 0.5725, 0.8622], ["O", 0.6753, 0.1023, 0.3517], ["Ca", 0.4203, 0.1958, 0.2345], ["O", 0.9647, 0.0138, 0.4845], ["O", 0.1253, 0.183, 0.8524], ["O", 0.2278, 0.0153, 0.5376], ["Si", 0.1907, 0.0844, 0.5835], ["Ca", 0.1762, 0.126, 0.7101], ["Ca", 0.0335, 0.5712, 0.4379], ["Si", 0.0512, 0.7802, 0.352], ["O", 0.1621, 0.8289, 0.3995], ["O", 0.478, 0.9548, 0.6928], ["Ca", 0.7406, 0.4933, 0.3732], ["Ca", 0.2592, 0.6363, 0.7961], ["O", 0.0124, 0.9516, 0.2462], ["Ca", 0.9874, 0.7783, 0.7871], ["O", 0.7604, 0.6571, 0.7925], ["Si", 0.6881, 0.3913, 0.4995], ["O", 0.0011, 0.3851, 0.4035], ["O", 0.6438, 0.3965, 0.8314], ["O", 0.6503, 0.1999, 0.8884], ["Ca", 0.7901, 0.0501, 0.5739], ["O", 0.5764, 0.235, 0.4893], ["Ca", 0.0531, 0.0439, 0.4071], ["Ca", 0.0431, 0.1501, 0.2912], ["O", 0.1867, 0.3993, 0.7795], ["O", 0.3113, 0.8485, 0.829], ["Si", 0.6038, 0.0383, 0.7311], ["Ca", 0.441, 0.0984, 0.6346], ["Ca", 0.0826, 0.4882, 0.3268], ["O", 0.6034, 0.6743, 0.2528], ["O", 0.4061, 0.9937, 0.3599], ["O", 0.5331, 0.1105, 0.2758], ["Si", 0.4905, 0.677, 0.8586], ["Ca", 0.7182, 0.0919, 0.2535], ["O", 0.8186, 0.8625, 0.6918], ["O", 0.5929, 0.8374, 0.3716], ["O", 0.8647, 0.3426, 0.6329], ["Si", 0.0396, 0.1544, 0.5147], ["O", 0.367, 0.9213, 0.4584], ["O", 0.9621, 0.08, 0.7499], ["Ca", 0.3172, 0.7297, 0.6443], ["O", 0.8308, 0.038, 0.4037], ["O", 0.14, 0.8441, 0.299], ["Ca", 0.4198, 0.4341, 0.634], ["Si", 0.067, 0.8187, 0.65], ["O", 0.2426, 0.1209, 0.2879], ["Si", 0.7318, 0.3394, 0.8611], ["Ca", 0.5281, 0.0315, 0.5195], ["Ca", 0.9874, 0.2381, 0.8093], ["O", 0.5694, 0.2676, 0.3572], ["O", 0.4233, 0.4105, 0.4291], ["Ca", 0.5226, 0.7454, 0.5566], ["O", 0.7333, 0.5708, 0.2955], ["O", 0.9574, 0.847, 0.3589], ["Ca", 0.3282, 0.3826, 0.834], ["O", 0.9066, 0.7475, 0.6329], ["O", 0.8594, 0.111, 0.6635], ["Si", 0.1574, 0.9711, 0.2608], ["O", 0.0471, 0.6255, 0.8191], ["O", 0.3317, 0.5656, 0.8715], ["O", 0.1847, 0.2725, 0.4929], ["Ca", 0.3608, 0.2713, 0.3576], ["Si", 0.7216, 0.9833, 0.3582], ["O", 0.544, 0.8806, 0.2433], ["Ca", 0.7418, 0.8498, 0.4559], ["O", 0.5504, 0.0666, 0.7833], ["Ca", 0.37, 0.2326, 0.4911], ["O", 0.6828, 0.6251, 0.4189], ["O", 0.1466, 0.2351, 0.3631], ["O", 0.315, 0.1221, 0.8679], ["Ca", 0.3231, 0.9699, 0.7555], ["O", 0.5143, 0.4623, 0.7712], ["O", 0.9471, 0.2257, 0.5218], ["O", 0.1411, 0.7564, 0.6173], ["O", 0.283, 0.0917, 0.4191], ["O", 0.4558, 0.4507, 0.3043], ["O", 0.0673, 0.1173, 0.5735], ["O", 0.9537, 0.2833, 0.2626], ["O", 0.7594, 0.4098, 0.5559], ["O", 0.0959, 0.8258, 0.7108], ["O", 0.1998, 0.6144, 0.4932], ["O", 0.0447, 0.9145, 0.8703], ["O", 0.3844, 0.1557, 0.7102], ["O", 0.6921, 0.9602, 0.7375], ["Si", 0.5471, 0.1262, 0.338], ["Ca", 0.3965, 0.7384, 0.4366], ["O", 0.1402, 0.9867, 0.6355], ["O", 0.9987, 0.342, 0.715], ["Ca", 0.2211, 0.8076, 0.5353], ["O", 0.6556, 0.9439, 0.5062], ["Si", 0.5901, 0.5322, 0.2702], ["Ca", 0.6151, 0.6976, 0.7386], ["Ca", 0.8335, 0.2241, 0.4432], ["Si", 0.9698, 0.4909, 0.8511], ["H", 0.9837, 0.3341, 0.2312], ["H", 0.2562, 0.6037, 0.2325], ["H", 0.6385, 0.4587, 0.1983], ["H", 0.5647, 0.8096, 0.2356], ["H", 0.1687, 0.4939, 0.8796], ["H", 0.3308, 0.14, 0.904], ["H", 0.996, 0.9094, 0.901], ["H", 0.2327, 0.8171, 0.8504]]}, "definitions": "The barrier for holes is the channel's valence edge less the insulator's, and that for electrons is the insulator's conduction edge less the channel's. By our own rule, the glass's valence edge passes over one filled level for every 20 anions, which in oxides usually puts it 0.2 to 0.7 eV under the highest, and with nitrogen can put it further. Its conduction edge passes over up to as many empty levels that are spread over fewer than ten atoms.", "run_times": ["r²SCAN and HSE06 on the channel in our DFT code, 2 runs (3 to 12 atoms): 24 to 45 s each on 16 vCPUs (AMD EPYC, Intel Xeon).", "melt, quench and vibrations of the glass with PET-MAD, 6 runs (113 atoms): 1,828 to 2,548 s each on 4 vCPUs (AMD EPYC).", "r²SCAN relaxation of the glass in our DFT code, 6 runs (113 atoms): 233 to 663 s each on 16 vCPUs (AMD EPYC, Intel Xeon).", "levels of the glass in our DFT code, once with HSE06 and twice with dielectric-dependent PBE0, 6 runs (113 atoms): 206 to 513 s each on 16 vCPUs (AMD EPYC, Intel Xeon).", "melt and quench of the film with PET-MAD, 16 runs (144 atoms): 1,176 to 3,022 s each on 4 vCPUs (AMD EPYC, Intel Xeon).", "relaxation of the sheet on the film with PET-MAD and D3, 16 runs (180 atoms): 320 to 656 s each on 4 vCPUs (AMD EPYC, Intel Xeon).", "r²SCAN+rVV10 relaxation of the stack in our DFT code, 16 runs (180 atoms): 82 to 363 s each on 16 vCPUs (AMD EPYC, Intel Xeon)."]}